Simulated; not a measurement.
{"formula": "NbNi2TeSe2", "space_group": "P2_1/m", "property": "electric field gradients and quadrupole couplings", "method": {"name": "r²SCAN+rVV10", "program": "our DFT code", "known_error": "In our tests on 74 crystals, 83 quadrupole couplings of various elements lay typically 10% from the measured ones, and within 25% four times in five, though small ones can be far off."}, "notes": ["The gradients are for atoms at rest. Vzz is the tensor's principal value of largest size. A coupling is the size of eQVzz/h, for the isotope's tabulated quadrupole moment Q (Stone, IAEA, INDC(NDS)-0833, 2021). A site's number counts its element's sites in the structure's order.", "Spin–orbit coupling is left out, which can move the gradients at and beside Te. In our tests it moved some heavy elements' by next to nothing, and Bi's in Bi₂Se₃ by over half."], "caution": "Some of these results are doubtful; see the notes after them.", "values": {"sites": {"Ni1": {"Vzz_1e21_V_per_m2": 3.13, "asymmetry": 0.1, "isotope": "61Ni", "quadrupole_coupling_size_MHz": 12.2, "highest_NQR_line_MHz": 6.13}, "Ni2": {"Vzz_1e21_V_per_m2": -3.73, "asymmetry": 0.44, "isotope": "61Ni", "quadrupole_coupling_size_MHz": 14.6, "highest_NQR_line_MHz": 7.53}, "Nb": {"Vzz_1e21_V_per_m2": -4.19, "asymmetry": 0.1, "Vzz_axis": "at 20° to its shortest bond (to Ni)", "isotope": "93Nb", "quadrupole_coupling_size_MHz": 32.4, "highest_NQR_line_MHz": 5.4}, "Te": {"Vzz_1e21_V_per_m2": 27.7, "asymmetry": 0.98}, "Se1": {"Vzz_1e21_V_per_m2": -12.5, "asymmetry": 0.49}, "Se2": {"Vzz_1e21_V_per_m2": 13.2, "asymmetry": 0.33}}}, "structure": {"cell": {"a": 7.257, "b": 3.524, "c": 10.061, "beta": 106.88}, "sites": [["Ni", "2e", 0.051, 0.25, 0.4328], ["Ni", "2e", 0.5924, 0.25, 0.0914], ["Nb", "2e", 0.2237, 0.25, 0.6963], ["Te", "2e", 0.6049, 0.25, 0.8379], ["Se", "2e", 0.7255, 0.25, 0.4949], ["Se", "2e", 0.9332, 0.25, 0.1823]], "relaxed_in": "r²SCAN+rVV10", "starting_structure": "a calculated one from the Open Quantum Materials Database"}, "ground_state": {"method": "r²SCAN+rVV10", "program": "our DFT code", "energy_above_hull_meV_per_atom": 39, "magnetic_order": "none"}, "notes_on_the_results": {"notes": ["By Löwdin's projections, Nb's d orbitals hold 4.27 electrons, and dxy + dx²−y² − (dxz + dyz)/2 − dz² is −0.17, with z along the axis of Vzz. These counts move charge from anions to cations, so they compare only between sites with like neighbours, and to about 0.03 electron. A positive imbalance makes Vzz more positive, but uneven p orbitals, which aren't counted, often outweigh it.", "The gradient at Ni1 and Ni2 is less sure than the known error says. In our repeats of gradients over 0.3 × 10²¹ V/m² that passed our other checks, our DFT code's and VASP's sizes differed by over a quarter at 17 of 48 sites of Ni and 12 of 44 of Ir, against 4% of all others.", "At Ni1, Ni2, Te, Se1 and Se2, a coarser mesh of k-points may change the gradient by up to a quarter, or by 0.04 × 10²¹ V/m² where it is small.", "Where the asymmetry is near 1, Vzz's sign and axis say little.", "The remaining notes are on the crystal's structure and ground state.", "Another structure of this formula, one from OQMD in space group P2_1/m too but with its atoms arranged differently, lies 14 meV per atom below the crystal."]}, "run_times": {"this_property": ["Our DFT code, r²SCAN+rVV10 single point with electric field gradients, 2 runs (12 atoms): 19 s (336 k-points) and 44 s (770 k-points) on 16 vCPUs (Intel Xeon).", "Our DFT code, r²SCAN+rVV10 single point (12 atoms, 336 k-points): 27 s on 16 vCPUs (Intel Xeon).", "Together these used 24 vCPU-minutes."]}}